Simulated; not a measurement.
{"formula": "CrNi6Rh2", "space_group": "C2/m", "property": "electric field gradients and quadrupole couplings", "method": {"name": "r²SCAN", "program": "our DFT code", "known_error": "In our tests on 74 crystals, none a known magnet or with a U, 83 quadrupole couplings lay typically 10% from the measured ones, but small ones can be far off, and in four salts with nearly degenerate d orbitals Fe's Mössbauer splittings were mostly 1.6 to 3 times too large."}, "notes": ["The gradients are for atoms at rest. Vzz is the tensor's principal value of largest size. A coupling is the size of eQVzz/h, for the isotope's tabulated quadrupole moment Q (Stone, IAEA, INDC(NDS)-0833, 2021). A site's number counts its element's sites in the structure's order.", "The gradients are those of the magnetic state, whose order, uneven filling of the orbitals or slight distortion can give a site a gradient or an asymmetry that the structure's symmetry forbids. Where it makes a site's atoms differ, the largest is given. An NQR line leaves out the hyperfine field of that order, which would split it.", "The remaining notes are on the crystal's structure and ground state.", "r²SCAN puts the magnetic metals Cr, Fe and Co too low in energy beside many of their compounds, so one that has been made can seem unstable, most of all where that element is among its competing phases.", "r²SCAN can give a metal moments that are too large, or that the real one lacks, and can choose the wrong order."], "caution": "Some of these results are doubtful; see the notes after them.", "structure": {"cell": {"a": 10.817, "b": 3.562, "c": 5.717, "beta": 108.56}, "sites": [["Cr", "2a", 0, 0, 0], ["Ni", "4i", 0.1151, 0, 0.6734], ["Ni", "4i", 0.2251, 0, 0.3347], ["Ni", "4i", 0.3275, 0, 0.9992], ["Rh", "4i", 0.4439, 0, 0.6707]], "relaxed_in": "r²SCAN", "starting_structure": "a calculated one from the Alexandria database"}, "values": {"sites": {"Cr": {"Vzz_1e21_V_per_m2": 2.07, "asymmetry": 0.06, "Vzz_axis": "at 85° to its shortest bond (to Rh)", "isotope": "53Cr", "quadrupole_coupling_size_MHz": 7.49, "highest_NQR_line_MHz": 3.75}, "Ni1": {"Vzz_1e21_V_per_m2": 1.03, "asymmetry": 0.52, "isotope": "61Ni", "quadrupole_coupling_size_MHz": 4.05, "highest_NQR_line_MHz": 2.11}, "Ni2": {"Vzz_1e21_V_per_m2": 1.55, "asymmetry": 0.84, "isotope": "61Ni", "quadrupole_coupling_size_MHz": 6.07, "highest_NQR_line_MHz": 3.37}, "Ni3": {"Vzz_1e21_V_per_m2": 1.72, "asymmetry": 0.74, "isotope": "61Ni", "quadrupole_coupling_size_MHz": 6.73, "highest_NQR_line_MHz": 3.66}, "Rh": {"Vzz_1e21_V_per_m2": -3.34, "asymmetry": 0.26}}}, "ground_state": {"method": "r²SCAN", "program": "our DFT code", "energy_above_hull_meV_per_atom": 50, "magnetic_order": "ferrimagnetic"}, "notes_on_the_results": {"notes": ["By Löwdin's projections, Cr's d orbitals hold 5.00 electrons, and dxy + dx²−y² − (dxz + dyz)/2 − dz² is +0.04, with z along the axis of Vzz. These counts move charge from anions to cations, so they compare only between sites with like neighbours, and to about 0.03 electron. A positive imbalance makes Vzz more positive, but uneven p orbitals, which aren't counted, often outweigh it.", "The gradient at Ni1, Ni2 and Ni3 is less sure than the known error says. In our repeats of gradients over 0.3 × 10²¹ V/m² that passed our other checks, our DFT code's and VASP's sizes differed by over a quarter at 17 of 48 sites of Ni and 12 of 44 of Ir, against 4% of all others.", "At Ni1, Ni2, Ni3 and Rh, a coarser mesh of k-points may change the gradient by up to a quarter, or by 0.04 × 10²¹ V/m² where it is small.", "Where the asymmetry is near 1, Vzz's sign and axis say little."]}, "run_times": {"this_property": ["Our DFT code, r²SCAN single point with electric field gradients, 2 runs (9 atoms, spin-polarised): 2.0 min (1,760 k-points) and 4.7 min (4,200 k-points) on 16 vCPUs (AMD EPYC).", "Our DFT code, r²SCAN single point (9 atoms, 960 k-points, spin-polarised): 89 s on 16 vCPUs (AMD EPYC).", "Together these used 2.2 vCPU-hours."]}}